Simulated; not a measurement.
{"film": "amorphous In–Ga–Zn oxide (In:Ga:Zn = 3:1:1)", "defect": "an oxygen vacancy", "method": "Plane-wave PAW DFT in VASP 6.6.1, with the potentials In_d, Ga_d_GW, Zn, O and H, at 450 eV, in a periodic amorphous cell of about 72 metal atoms, made self-consistent at the one k-point (¼, ¼, ¼). Each run begins with a rough one in PBEsol, which in a charged cell gives a BRMIX warning, as it starts from neutral atoms. Every run is a single point at a structure that r²SCAN relaxed in our DFT code, in a cell that a learned potential had quenched. A defect's structure is a minimum from a search about one site. It needn't be the lowest there, nor its charge the stable one. The cell has one defect for about 100 O, and a uniform background cancels any charge. Its O are matched to the perfect film's by the least movement, which also names any vacant site, and a distance from the defect is from the nearest of that site and its H. The O K edge is the absorption of X-rays by one O's 1s electron, in the dipole approximation, as the mean of three polarisations. The cell is made self-consistent, without spin, with a whole 1s electron or half of one taken from that O and from the cell, in the meta-GGA r²SCAN or LAK. With that density held, the empty levels are found at four special k-points. A line's energy is its level, plus the cost in total energy of the whole hole in the same functional, plus one constant for each method, which puts crystalline ZnO's highest peak at 537.6 eV, the median of seven published spectra, which span 1.1 eV. Lines are Gaussians, 1 eV wide at half height, and there are no vibrations or excitations of a second electron. Everything is for 528 to 548 eV. The edge is where the cross-section first reaches 0.25 Mb, the mean energy is weighted by it, and a peak is a maximum that stands out by 3% of the highest. An initial-state shift is the depth of r²SCAN's 1s level with no hole, less the mean in the perfect cell. For that, the levels of the half of the atoms that lie furthest from the defect are aligned with the perfect cell's. The O is the hydroxyl's, or at a vacancy the one within 4 Å whose level the vacancy changes most, up or down. It's compared with the O at the same site of the perfect film. A film's spectrum would be the mean over all its O. In, Ga and Zn count as bonded to O within 2.65, 2.35 and 2.5 Å, and to H within 2.45, 2.2 and 2.25, and H to O within 1.3.", "film's_making": "The film is modelled by 8 cubic, periodic and stoichiometric cells of 168 atoms, with no surface and no hydrogen of their own. A learned potential cooled each from a melt, at 10 K/ps from 1,900 to 700 K, at no pressure. r²SCAN relaxed the cells to zero pressure, though a cube keeps a shear stress of about 1 GPa, and aged them: it put a vacancy (neutral, and +2) or a proton at each O, or a hydride beside each metal atom, relaxed, undid that and relaxed again, and kept any form that was over 0.04 eV lower with no O–O or metal–metal bond. A wider search can still find lower ones. A sputtered or ALD film isn't made so, and its structure may differ.", "known_errors": "At three sites in r²SCAN with a whole hole, a 3×3×3 mesh in place of the four k-points changed the cross-section by 1% on average, and moved the edge and peaks by at most 0.1 eV, though a faint peak can come or go. No larger cell was tried, and no second code has repeated a spectrum.", "lab_check": "Six measured peaks of crystalline β-Ga₂O₃, In₂O₃ and Mg(OH)₂ were compared with our nearest ones. On the scale that we had fixed beforehand, from the highest peaks of ZnO and MgO, r²SCAN's with a whole hole were 1.0 eV off on average, or 30% of the peaks' spacing, which misses our bar of 15%. That matched different peaks of MgO, so after seeing the spectra we set the scale here on ZnO alone. On it the miss is 0.5 eV (15%) with a whole hole in either functional, which is no fresh test. Half a hole does as well on the oxides, but gives no separate first peak in the hydroxide. The heights weren't checked, and we found no measured spectrum of a film like these or of a defect.", "series": "O K edges: oxygen vacancies in amorphous In–Ga–Zn oxide (In:Ga:Zn = 3:1:1)", "cell": {"name": "cell 4, site 93", "atoms_with_no_defect": "In42 Ga14 Zn14 O98", "side_Å": 13.01, "film's_density_g/cm³": 6.27}, "charge": "0", "metals_about_the_vacant_site_in_the_perfect_film": "In3Ga", "atoms_within_4_Å_of_the_defect_or_described_below,_by_their_numbers_in_this_cell,_xyz_in_Å": "the vacant site: 0.00 0.00 0.00; In 3: 1.33 0.08 1.04; Ga 48: 0.55 0.60 -1.50; O 106: -1.10 -1.26 1.64; In 16: -2.16 0.52 1.39; In 41: -0.24 -2.72 0.38; O 128: -0.45 -0.41 -2.74; O 76: -0.05 2.37 -1.51; O 70: 1.51 -2.18 1.52; O 84: 1.80 2.51 0.69; O 99: 2.21 0.07 -2.34; O 155: -2.02 2.45 0.75; O 149: 1.29 -2.77 -1.21; O 135: 3.24 -0.52 0.36; O 127: 1.35 0.88 3.01; O 140: -3.42 -0.07 -0.26; O 100: -1.82 -2.77 -1.04; In 29: -0.15 3.53 0.31; In 27: 1.35 -1.86 -3.08; Zn 61: 2.87 -2.58 -0.10", "O": "atom 106", "is": "the most changed O within 4 Å", "neighbours_(and_how_many_O_each_metal_has)": "In at 2.09 Å (5 O), In at 2.12 Å (5 O), In at 2.12 Å (5 O)", "from_the_defect_Å": 2.35, "in_the_perfect_film": "In at 2.02 Å (5 O), In at 2.06 Å (6 O), In at 2.09 Å (6 O)", "moved_from_there_Å": 0.25, "initial-state_shift_in_r²SCAN_eV": 0.11, "of_which_the_change_from_the_perfect_film_eV": 0.51, "absorption_in_the_perfect_film": {"cross-section_in_Mb_at_every_0.5_eV_from_528_eV": {"r²SCAN, whole hole": "0.00 0.00 0.00 0.00 0.01 0.05 0.14 0.33 0.63 0.95 1.03 0.90 0.72 0.59 0.49 0.46 0.45 0.47 0.49 0.50 0.49 0.48 0.52 0.54 0.56 0.57 0.56 0.54 0.51 0.52 0.57 0.56 0.49 0.47 0.45 0.41 0.39 0.42 0.45 0.46 0.44", "r²SCAN, half a hole": "0.00 0.00 0.00 0.01 0.04 0.10 0.20 0.36 0.62 0.92 1.10 1.05 0.92 0.76 0.60 0.54 0.55 0.55 0.56 0.57 0.56 0.59 0.60 0.60 0.62 0.63 0.64 0.62 0.63 0.68 0.68 0.61 0.58 0.55 0.48 0.44 0.47 0.50 0.53 0.53 0.51", "LAK, whole hole": "0.00 0.00 0.00 0.00 0.02 0.07 0.18 0.38 0.66 0.92 0.97 0.84 0.67 0.55 0.49 0.47 0.45 0.46 0.48 0.48 0.46 0.45 0.49 0.51 0.53 0.53 0.53 0.53 0.50 0.52 0.57 0.56 0.49 0.47 0.44 0.40 0.39 0.43 0.45 0.45 0.42"}, "peaks_in_eV_(and_Mb)": {"r²SCAN, whole hole": "532.9 (1.04), 540.3 (0.57), 543.2 (0.58)", "r²SCAN, half a hole": "533.1 (1.11), 542.7 (0.70)", "LAK, whole hole": "532.8 (0.98), 537.2 (0.48), 543.1 (0.58), 547.2 (0.45)"}, "edge_eV": {"r²SCAN, whole hole": 531.31, "r²SCAN, half a hole": 531.2, "LAK, whole hole": 531.19}, "mean_energy_eV": {"r²SCAN, whole hole": 538.87, "r²SCAN, half a hole": 538.91, "LAK, whole hole": 538.85}}, "absorption_with_the_defect": {"cross-section_in_Mb_at_every_0.5_eV_from_528_eV": {"r²SCAN, whole hole": "0.00 0.00 0.00 0.00 0.02 0.09 0.22 0.53 0.95 1.10 0.98 0.80 0.62 0.51 0.45 0.42 0.44 0.51 0.59 0.56 0.49 0.47 0.48 0.53 0.57 0.54 0.50 0.50 0.51 0.51 0.50 0.50 0.48 0.45 0.41 0.35 0.32 0.35 0.38 0.38 0.38", "r²SCAN, half a hole": "0.00 0.00 0.00 0.02 0.07 0.13 0.29 0.61 0.98 1.17 1.16 0.98 0.80 0.66 0.55 0.51 0.56 0.65 0.67 0.60 0.57 0.55 0.58 0.63 0.64 0.60 0.59 0.61 0.64 0.63 0.61 0.58 0.55 0.51 0.44 0.38 0.39 0.42 0.43 0.43 0.44", "LAK, whole hole": "0.00 0.00 0.00 0.00 0.04 0.12 0.27 0.61 0.95 1.01 0.91 0.76 0.58 0.48 0.43 0.42 0.46 0.52 0.57 0.53 0.47 0.44 0.46 0.51 0.53 0.51 0.47 0.48 0.50 0.50 0.49 0.50 0.48 0.45 0.40 0.34 0.32 0.35 0.38 0.38 0.38"}, "peaks_in_eV_(and_Mb)": {"r²SCAN, whole hole": "532.4 (1.10), 537.1 (0.59), 540.1 (0.57)", "r²SCAN, half a hole": "532.7 (1.18), 536.8 (0.68), 539.8 (0.65), 542.1 (0.64)", "LAK, whole hole": "532.3 (1.02), 537.0 (0.57), 540.0 (0.53), 542.2 (0.51)"}, "edge_eV": {"r²SCAN, whole hole": 531.06, "r²SCAN, half a hole": 530.91, "LAK, whole hole": 530.96}, "mean_energy_eV": {"r²SCAN, whole hole": 538.4, "r²SCAN, half a hole": 538.37, "LAK, whole hole": 538.4}}, "change_from_the_perfect_film_eV": {"edge": {"r²SCAN, whole hole": -0.25, "r²SCAN, half a hole": -0.29, "LAK, whole hole": -0.23}, "mean energy": {"r²SCAN, whole hole": -0.47, "r²SCAN, half a hole": -0.54, "LAK, whole hole": -0.45}}, "run_times": ["r²SCAN ground state, with core levels and field gradients, in VASP, 2 runs (167 to 168 atoms): 662 to 842 s each on 16 vCPUs (AMD EPYC, Intel Xeon).", "r²SCAN single point with a core hole, and its absorption at that density, in VASP, 2 runs (167 to 168 atoms): 2,111 to 2,326 s each on 16 vCPUs (Intel Xeon).", "r²SCAN single point with half a core hole, and its absorption at that density, in VASP, 2 runs (167 to 168 atoms): 1,811 to 2,767 s each on 16 vCPUs (AMD EPYC, Intel Xeon).", "LAK single point with a core hole, and its absorption at that density, in VASP, 2 runs (167 to 168 atoms): 2,355 to 2,693 s each on 16 vCPUs (AMD EPYC).", "LAK ground state, with core levels and field gradients, in VASP, 2 runs (167 to 168 atoms): 495 to 786 s each on 16 vCPUs (AMD EPYC, Intel Xeon)."]}